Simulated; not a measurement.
{"formula": "YTeBr", "space_group": "Pmmn", "property": "spin–orbit splittings at the band edges", "method": {"name": "r²SCAN with spin–orbit coupling", "program": "dft", "known_error": "In our tests on 11 semiconductors with no atom heavier than tellurium, r²SCAN's split-off energies were typically 5% under the measured ones (in Carrier and Wei, arXiv:cond-mat/0403409), while its gaps are usually too narrow, and its spin splittings have had only one test against measurement (Sakano et al., arXiv:1205.3005)."}, "notes": ["The bands, and so the gap, were made self-consistent with spin–orbit coupling, with no atom moved.", "The crystal has an inversion, which with time reversal keeps every level twofold, so no band's spins are split.", "Coordinates of k are in the reciprocal axes of the conventional cell.", "The remaining notes are on the crystal's structure and ground state.", "The gap in r²SCAN+rVV10 is typically 20 to 30% too narrow, by our tests.", "With spin–orbit coupling a gap in r²SCAN+rVV10 is usually too narrow, so it needn't be nearer the real one than the gap without."], "values": {"r²SCAN_gap_without_the_coupling_eV": 1.61, "r²SCAN_gap_with_the_coupling_eV": 1.5, "valence_top_at": "zone-boundary point k = (0, 0, 0.5)", "conduction_bottom_at": "near k = (0.49, 0.01, 0)", "valence_spin_splitting_meV": 0, "valence_spin_splitting_coefficient_α_eV_Å": 0, "conduction_spin_splitting_meV": 0, "conduction_spin_splitting_coefficient_α_eV_Å": 0}, "structure": {"origin_choice": 2, "cell": {"a": 4.213, "b": 6.079, "c": 8.118}, "sites": [["Y", "2a", 0.25, 0.25, 0.1492], ["Te", "2b", 0.25, 0.75, 0.1276], ["Br", "2b", 0.25, 0.75, 0.6211]], "relaxed_in": "r²SCAN+rVV10", "starting_structure": "a calculated one, made by putting other elements into a structure from the Materials Project or the Crystallography Open Database and relaxing it with the learned potential PET-OMat"}, "ground_state": {"method": "r²SCAN+rVV10", "program": "dft", "energy_above_hull_meV_per_atom": 17, "magnetic_order": "none"}, "notes_on_the_results": {"notes": ["Without the coupling, neither edge is a threefold level that lies clear of the other bands, so no split-off energy is given."]}, "run_times": {"this_property": ["r²SCAN single point, 2 runs (6 atoms): 5 s (54 k-points) and 14 s (200 k-points) on 4 vCPUs.", "r²SCAN single point with band energies, 3 runs (6 atoms, 54 k-points): from 9 s (bands at 8 k-points) to 13 s (bands at 28 k-points) on 4 vCPUs (Intel Xeon), summing to 33 s.", "r²SCAN+SOC single point with band energies (6 atoms, 54 k-points, with a search for the band edges over many further k-points): 9 s on 16 vCPUs (Intel Xeon).", "Together these used 5.9 vCPU-minutes."]}}